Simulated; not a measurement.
{"formula": "Ba2BiInO6", "space_group": "Fm-3m", "property": "band gap under pressure", "method": {"name": "r²SCAN, from cells of slightly less and more volume with the shape and atoms relaxed, at 0 K", "program": "dft", "known_error": "In our tests of r²SCAN on nine mostly stiff crystals without moments, the gap's dE/d ln V was on average 1.0 eV from the measured one and its dE/dP 7 meV per GPa, though a soft crystal's error per GPa can be many times that."}, "notes": ["The remaining notes are on the crystal's structure and ground state.", "The ground state's two gaps alone don't show whether spin–orbit coupling has inverted the bands.", "The gap of an oxide of Zn, Cd, In or tetravalent Sn in r²SCAN is often half the real one."], "caution": "Some of these results are doubtful; see the notes after them.", "structure": {"cell": {"a": 8.463}, "sites": [["Ba", "8c", 0.25, 0.25, 0.25], ["Bi", "4a", 0, 0, 0], ["In", "4b", 0.5, 0.5, 0.5], ["O", "24e", 0.247, 0, 0]], "relaxed_in": "r²SCAN", "starting_structure": "a calculated one from the Materials Cloud three-dimensional crystals database, as copied in the data set Massive Atomic Diversity"}, "values": {"gap_slope_with_pressure_meV_per_GPa": null, "gap_slope_with_log_volume_eV": null, "least_direct_gap_slope_with_log_volume_eV": null, "hydrostatic_bulk_modulus_GPa": 130}, "ground_state": {"method": "r²SCAN", "program": "dft", "energy_above_hull_meV_per_atom": 0, "band_gap_eV": 0.08, "band_gap_with_spin_orbit_eV": 0.11, "magnetic_order": "none"}, "notes_on_the_results": {"notes": ["With 1% less and more volume (steps of 0.01 in ln V), and the shape and atoms relaxed, the pressure changes by +1.34 and −1.26 GPa, which is a bulk modulus of 130 GPa.", "The r²SCAN gap falls under 0.05 eV, which counts as none, when stretched, so no slope is given. From the squeezed cell to the stretched one, the conduction bands begin 0.174, 0.077 and 0.000 eV above the top of the valence bands.", "Spin–orbit coupling may invert the bands, and these values, which leave it out, could then be far off."]}, "run_times": {"this_property": ["r²SCAN relaxation in a fixed cell, 3 runs (10 atoms, 9×9×9 k-mesh): from 3 s (1 step) to 6 s (3 steps) on 16 vCPUs (AMD EPYC), summing to 14 s.", "r²SCAN single point with band energies, 2 runs (10 atoms): 4 s (6×6×6 k-mesh, bands at 47 k-points) and 6 s (7×7×7 k-mesh, bands at 68 k-points) on 4 vCPUs (AMD EPYC).", "Together these used 4.4 vCPU-minutes."]}}